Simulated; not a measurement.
{"formula": "PbTi3O7", "space_group": "P2_1/m", "property": "band gap", "method": {"name": "HSE06, without phonons or spin–orbit coupling, but for the values that name the coupling", "program": "dft", "known_error": "In our tests on 25 oxides of early transition metals to which it gave 2 to 4 eV, HSE06 missed the measured gap, mostly an edge of absorption, by 0.4 eV on average, and was usually too wide."}, "notes": ["HSE06's band edges were sought on its k-mesh, at points where the ground state's bands lie at or near their edges, and where its own levels pointed to a narrower gap. So a place that symmetry doesn't fix is usually taken from those bands, and is only rough.", "The change that spin–orbit coupling makes to the gap is from HSE06 made self-consistent with it.", "Coordinates of k are in the reciprocal axes of the conventional cell."], "structure": {"cell": {"a": 6.607, "b": 3.805, "c": 10.757, "beta": 98.2}, "sites": [["Pb", "2e", 0.0042, 0.25, 0.1503], ["Ti", "2e", 0.2538, 0.25, 0.6553], ["Ti", "2e", 0.5517, 0.25, 0.8986], ["Ti", "2e", 0.6942, 0.25, 0.5653], ["O", "2e", 0.2504, 0.25, 0.8237], ["O", "2e", 0.3556, 0.25, 0.4787], ["O", "2e", 0.4741, 0.25, 0.0732], ["O", "2e", 0.566, 0.25, 0.7143], ["O", "2e", 0.7443, 0.25, 0.383], ["O", "2e", 0.8324, 0.25, 0.9443], ["O", "2e", 0.9553, 0.25, 0.629]], "relaxed_in": "r²SCAN", "starting_structure": "a calculated one from the Materials Project"}, "values": {"band_gap_eV": 3.32, "gap_type": "indirect", "valence_top_at": "near k = (0.5, 0.45, −0.5)", "conduction_bottom_at": "zone-boundary point k = (0, 0, 0.5)", "least_direct_gap_eV": 3.68, "least_direct_gap_at": "near k = (0.07, 0, 0.26)", "band_gap_with_spin_orbit_eV": 3.33, "least_direct_gap_with_spin_orbit_eV": 3.69}, "ground_state": {"method": "r²SCAN", "program": "dft", "energy_above_hull_meV_per_atom": 0, "band_gap_eV": 2.36, "band_gap_with_spin_orbit_eV": 2.37, "magnetic_order": "none"}, "run_times": {"this_property": ["HSE06 single point with band energies, 2 runs (22 atoms): 44 s (18 k-points, bands at 3 k-points) and 1.8 min (36 k-points, bands at 5 k-points) on 16 vCPUs (AMD EPYC).", "HSE06+SOC single point with band energies (22 atoms, 18 k-points, bands at 3 k-points): 6.4 min on 32 vCPUs (AMD EPYC).", "Together these used 4.1 vCPU-hours."]}}